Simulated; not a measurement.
{"formula": "Mg3Sb2", "space_group": "C2/m", "property": "spin–orbit splittings at the band edges", "method": {"name": "r²SCAN with spin–orbit coupling", "program": "dft", "known_error": "In our tests on 11 semiconductors with no atom heavier than tellurium, r²SCAN's split-off energies were typically 5% under the measured ones (in Carrier and Wei, arXiv:cond-mat/0403409), while its gaps are usually too narrow, and its spin splittings have had only one test against measurement (Sakano et al., arXiv:1205.3005)."}, "notes": ["The bands, and so the gap, were made self-consistent with spin–orbit coupling, with no atom moved.", "The crystal has an inversion, which with time reversal keeps every level twofold, so no band's spins are split.", "Coordinates of k are in the reciprocal axes of the conventional cell.", "The remaining notes are on the crystal's structure and ground state.", "Without spin–orbit coupling, a narrow gap in r²SCAN+rVV10 of a compound of Sb, Te, Hg or Tl can be too wide as well as too narrow.", "With spin–orbit coupling a gap in r²SCAN+rVV10 is usually too narrow, so it needn't be nearer the real one than the gap without."], "caution": "The crystal's structure or ground state is in some doubt; see the notes after the results.", "structure": {"cell": {"a": 17.412, "b": 4.432, "c": 10.698, "beta": 101.38}, "sites": [["Mg", "2a", 0, 0, 0], ["Mg", "4i", 0.0298, 0, 0.6622], ["Mg", "4i", 0.2894, 0, 0.3869], ["Mg", "4i", 0.3203, 0, 0.0219], ["Mg", "4i", 0.3742, 0, 0.7173], ["Sb", "4i", 0.132, 0, 0.4841], ["Sb", "4i", 0.1899, 0, 0.1462], ["Sb", "4i", 0.4657, 0, 0.1761]], "relaxed_in": "r²SCAN+rVV10", "starting_structure": "a calculated one from the Alexandria database"}, "values": {"r²SCAN_gap_without_the_coupling_eV": 0.8, "r²SCAN_gap_with_the_coupling_eV": 0.69, "valence_top_at": "Γ", "conduction_bottom_at": "near k = (0.15, 0.44, 0.25)", "valence_spin_splitting_meV": 0, "valence_spin_splitting_coefficient_α_eV_Å": 0, "conduction_spin_splitting_meV": 0, "conduction_spin_splitting_coefficient_α_eV_Å": 0}, "measured": ["Measured on Mg3Sb2 (α, P-3m1): band gap 0.82 eV (298 K).", "Measured on Mg3Sb2 (hexagonal, P-3m1): band gap 0.82 eV."], "ground_state": {"method": "r²SCAN+rVV10", "program": "dft", "energy_above_hull_meV_per_atom": 33, "magnetic_order": "none"}, "notes_on_the_results": {"notes": ["Without the coupling, neither edge is a threefold level that lies clear of the other bands, so no split-off energy is given.", "The remaining notes are on the crystal's structure and ground state.", "The crystal lies 33 meV per atom above another structure of this formula, one from the Materials Project in space group Ia-3.", "Another structure of this formula, a measured one (COD 1539534) in space group P-3m1, lies 26 meV per atom below the crystal."]}, "run_times": {"this_property": ["r²SCAN single point (15 atoms, 25 k-points): 11 s on 4 vCPUs (Intel Xeon).", "r²SCAN single point (15 atoms, 108 k-points): 14 s on 16 vCPUs (Intel Xeon).", "r²SCAN single point with band energies, 4 runs (15 atoms, 60 k-points): from 9 s (bands at 15 k-points) to 28 s (bands at 139 k-points) on 16 vCPUs (Intel Xeon), summing to 61 s.", "r²SCAN+SOC single point with band energies (15 atoms, 48 k-points, with a search for the band edges over many further k-points): 40 s on 16 vCPUs (Intel Xeon).", "Together these used 31 vCPU-minutes."]}}